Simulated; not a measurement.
{"formula": "C8H32N4O16P4", "space_group": "P-1", "property": "relaxed structure and formation energy", "method": {"name": "r²SCAN+rVV10", "program": "dft", "known_error": "On molecular and organic crystals with hydrogen in our tests, none with a Hubbard U, it put 14 formation energies 0.1 eV per atom below their measured enthalpies, and made volumes 5% too small, on average. Its competing phases and elements may have used any of our builds. Put on one zero, their energies agreed within 0.13 meV per atom in nine of ten, but about one magnetic run in fifty ended in another state."}, "notes": ["The hull is built from a list of measured and predicted phases of these elements, in the same method. Most of those were relaxed by a learned potential and then loosely by DFT, which in a few left the potential's cell as it was.", "The formation energy leaves out zero-point energy, which matters with so much hydrogen, and in our tests those of compounds rich in N–H bonds lay 0.06 to 0.19 eV per atom below their measured enthalpies.", "The cohesive energy is relative to free atoms, and not to free molecules.", "An organic compound can lie far above the hull and still keep, since its bonds change only over high barriers.", "The groups are judged by their atoms' distances, and leave out bonds to metals.", "A label such as C1 counts that element's sites, in the structure's order.", "The formation energy is relative to graphite, H₂ molecules, black P (measured enthalpies usually start from red P or else from white P, which lies higher), O₂ molecules and N₂ molecules.", "In a crystal of molecules, the gap in r²SCAN+rVV10 was typically 35 to 45% narrower than by G₀W₀ in our tests."], "caution": "Some of these results are doubtful; see the notes after them.", "structure": {"cell": {"a": 7.387, "b": 7.836, "c": 10.155, "alpha": 81.69, "beta": 86.05, "gamma": 68.57}, "sites": [["C", "2i", 0.0432, 0.4285, 0.1381], ["C", "2i", 0.1428, 0.8149, 0.5119], ["C", "2i", 0.1688, 0.5166, 0.0518], ["C", "2i", 0.1964, 0.981, 0.5219], ["H", "2i", -0.0107, 0.0856, 0.6706], ["H", "2i", -0.1062, 0.2439, 0.3905], ["H", "2i", 0.0559, 0.2396, 0.0083], ["H", "2i", 0.0719, 0.469, 0.8114], ["H", "2i", 0.1325, 0.3201, 0.211], ["H", "2i", 0.2639, 0.7097, 0.469], ["H", "2i", 0.137, 0.7173, 0.8871], ["H", "2i", 0.0776, 0.2412, 0.5781], ["H", "2i", 0.2292, 0.586, 0.1122], ["H", "2i", 0.3176, 0.9424, 0.5887], ["H", "2i", 0.2874, 0.4142, 1.0036], ["H", "2i", 0.235, 1.0386, 0.4245], ["H", "2i", 0.2742, 0.3872, 0.485], ["H", "2i", 0.3147, 0.3273, 0.6354], ["H", "2i", 0.424, 0.5345, 0.3147], ["H", "2i", 0.4962, 0.3327, 0.2857], ["P", "2i", 0.358, 0.8968, 0.1785], ["P", "2i", 0.3457, 0.9373, 0.8854], ["O", "2i", 0.1453, 0.9866, 0.2005], ["O", "2i", 0.2055, 0.1284, 0.8889], ["O", "2i", 0.2088, 0.373, 0.5713], ["O", "2i", 0.3052, 0.8052, 0.8102], ["O", "2i", 0.3958, 0.4204, 0.3355], ["O", "2i", 0.4033, 0.8299, 0.0332], ["O", "2i", 0.4727, 0.7357, 0.2733], ["O", "2i", 0.4452, 0.0596, 0.1701], ["N", "2i", 0.05, 0.656, 0.9457], ["N", "2i", 0.0293, 0.1302, 0.5748]], "relaxed_in": "r²SCAN+rVV10", "before_relaxation": {"source": "a measured one from the Crystallography Open Database", "space_group": "P-1", "cell": {"a": 7.715, "b": 7.733, "c": 10.511, "alpha": 82.79, "beta": 81.83, "gamma": 70.11}, "sites": [["C", "2i", 0.027, 0.4369, 0.133], ["C", "2i", 0.0553, 0.8036, 0.5007], ["C", "2i", 0.1558, 0.5234, 0.0483], ["C", "2i", 0.1799, 0.8955, 0.5375], ["H", "2i", 0.0013, 0.0451, 0.6675], ["H", "2i", 0.0113, 0.2469, 0.4254], ["H", "2i", 0.0439, 0.2521, 0.0153], ["H", "2i", 0.0785, 0.4646, 0.8256], ["H", "2i", 0.0983, 0.3422, 0.1901], ["H", "2i", 0.1254, 0.6938, 0.4544], ["H", "2i", 0.1386, 0.7178, 0.8959], ["H", "2i", 0.1602, 0.139, 0.6046], ["H", "2i", 0.2099, 0.5897, 0.1017], ["H", "2i", 0.2519, 0.8273, 0.5995], ["H", "2i", 0.2543, 0.4231, 0.9949], ["H", "2i", 0.2567, 0.9186, 0.4668], ["H", "2i", 0.3237, 0.3329, 0.5088], ["H", "2i", 0.3708, 0.2849, 0.6484], ["H", "2i", 0.3791, 0.5364, 0.3117], ["H", "2i", 0.4584, 0.3321, 0.2845], ["P", "2i", 0.3481, 0.9038, 0.1733], ["P", "2i", 0.3547, 0.9356, 0.8915], ["O", "2i", 0.1463, 0.9987, 0.2001], ["O", "2i", 0.2239, 0.1241, 0.9003], ["O", "2i", 0.2787, 0.2977, 0.5884], ["O", "2i", 0.3185, 0.8031, 0.8177], ["O", "2i", 0.3753, 0.4189, 0.3385], ["O", "2i", 0.3954, 0.8331, 0.0323], ["O", "2i", 0.4413, 0.7464, 0.2616], ["O", "2i", 0.4418, 0.0609, 0.1636], ["N", "2i", 0.0538, 0.6554, 0.9467], ["N", "2i", 0.072, 0.075, 0.5911]]}}, "values": {"formation_energy_eV_per_atom": -0.919, "energy_above_hull_meV_per_atom": 93, "cohesive_energy_eV_per_atom": 4.28, "band_gap_eV": 6.2, "gap_is_direct": false, "least_direct_gap_eV": 6.23, "density_g_per_cm3": 1.73, "volume_Å3_per_atom": 8.46, "magnetic_order": "none", "covalent_groups_of_non_metals_per_formula_unit": {"C4H12N2": 2, "H2O": 4, "P4O12": 1}, "dimensions_of_bonding": 0, "is_polar": false, "nearest_neighbours_Å": {"H–O": 0.98, "H–N": 1.04, "C–H": 1.09, "P–O": 1.48}, "neighbours": {"C1, C2, C3 and C4": "2 H at 1.09 Å (109 to 110° apart), 1 N at 1.49 Å and 1 C at 1.51 Å (N–C–C 110 to 111°)", "H1, H3, H7 and H8": "1 N at 1.04 to 1.06 Å, facing 1 O at 1.65 to 1.74 Å (N–H···O 160 to 171°)", "H2, H4, H5, H6, H9, H10, H11 and H12": "1 C at 1.09 Å", "H13 and H15": "1 O at 0.98 Å, facing 1 O at 1.73 to 1.75 Å (O–H···O 177 to 178°)", "H14 and H16": "1 O at 0.98 Å, facing 1 O at 1.75 to 1.79 Å (O–H···O 169 to 172°)", "P1 and P2": "4 O at 1.48 to 1.62 Å", "O1, O2, O4 and O7": "1 P at 1.48 to 1.49 Å", "O3 and O5": "2 H at 0.98 Å (104° apart)", "O6 and O8": "2 P at 1.61 to 1.62 Å (130 to 133° apart)", "N1 and N2": "2 H at 1.04 to 1.06 Å (107 to 110° apart) and 2 C at 1.49 Å (C–N–C 110 to 111°)"}, "lowest_mixture_of_other_formulas": [{"formula": "NH4H2PO4", "space_group": "Fdd2", "share_of_atoms": 0.75, "formation_energy_eV_per_atom": -1.296, "structure_is_from": "the Materials Project"}, {"formula": "CH4", "space_group": "I-43m", "share_of_atoms": 0.156, "formation_energy_eV_per_atom": -0.258, "structure_is_from": "the Materials Project"}, {"formula": "C", "share_of_atoms": 0.094}], "energy_above_that_mixture_meV_per_atom": 93}, "measured": ["The calculation began from the structure of COD 1100690 (Hemissi et al., Analytical Sciences: X-ray Structure Analysis Online, 2004, doi:10.2116/analscix.20.x1)."], "notes_on_the_results": {"notes": ["DFT reaches this structure both by itself and after a learned potential has taken the relaxation's first steps. No distortion of lower symmetry was looked for, except any that an order of spins or orbitals brings, so the crystal may be unstable against one.", "The crystal's relaxation moved far from the starting structure.", "Its volume ends 7% smaller than in the measured structure from which it began. The calculation leaves out thermal and zero-point expansion.", "Through its 4 O, each P shares corners with 2 P (P–O–P 130 to 133°). That count leaves out C and N.", "The strongest bonds, judged by their lengths, form separate C₄H₁₂N₂, P₄O₁₂ and H₂O groups, and the shortest contact between those is H–O at 1.65 Å. Between atoms other than H it is O–N at 2.68 Å.", "Another structure of this formula, one from the Materials Project in space group P2_1/c, made of separate C₂H₈PO₄N molecules, is level with the crystal, and its volume is about 8% larger.", "No moments survive from a start with parallel spins.", "The band gap is indirect, from the zone-boundary point k = (0.5, 0, 0.5) to Γ. The least direct gap lies at Γ. Here k is in the reciprocal axes of the conventional cell."]}, "run_times": {"relaxation_and_ground_state": ["The learned potential PET-MAD, first guess at the structure, which DFT may not use (64 atoms): 47 s on 4 vCPUs (AMD EPYC).", "r²SCAN+rVV10 single point, 2 runs (64 atoms, 18 k-points, spin-polarised): 12 to 15 s each on 16 vCPUs (AMD EPYC).", "r²SCAN+rVV10 relaxation, 5 runs (64 atoms): from 11 s (18 k-points, 2 steps) to 61 s (18 k-points, 23 steps) on 16 vCPUs, summing to 2.7 min.", "r²SCAN+rVV10 single point with band energies, 2 runs (64 atoms, 18 k-points): 13 s (bands at 29 k-points) and 26 s (bands at 88 k-points) on 16 vCPUs (AMD EPYC).", "Together these used 64 vCPU-minutes."]}}